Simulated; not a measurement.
{"formula": "RbMnBr4", "space_group": "C2/c", "property": "magnetic ground state among collinear orders", "method": {"name": "r²SCAN+U+rVV10 (U = 1.7 eV on Mn)", "program": "dft", "known_error": "On oxides and halides with a U in our tests, it told rightly whether a magnet has a net moment or is an antiferromagnet in 158 of 184, missed measured ordered moments by 0.3 μB on average, and gave an order to 10 of 11 that really have none. Its competing phases and elements may have used any of our builds. Put on one zero, their energies agreed within 0.13 meV per atom in nine of ten, but about one magnetic run in fifty ended in another state."}, "notes": ["The moments are spins alone, and a site's is that within a sphere whose radius is about 0.4 of its atom's shortest bond.", "A label such as Br1 counts that element's sites, in the structure's order.", "In our tests on five chlorides and bromides, the gap in r²SCAN with a U was up to 1.5 eV too narrow."], "caution": "Some of these results are doubtful; see the notes after them.", "structure": {"cell": {"a": 15.506, "b": 6.658, "c": 7.287, "beta": 108.21}, "sites": [["Rb", "4e", 0, 0.1514, 0.25], ["Mn", "4c", 0.25, 0.25, 0], ["Br", "8f", 0.0976, 0.3822, 0.9463], ["Br", "8f", 0.1922, -0.0809, 0.1717]], "relaxed_in": "r²SCAN+U+rVV10 (U = 1.7 eV on Mn)", "starting_structure": "a calculated one from the Alexandria database"}, "values": {"magnetic_order": "ferromagnetic", "kind_of_order_is_decided_in_this_method": true, "net_moment_μB_per_formula_unit": 4.0, "magnetisation_T": 0.26, "site_moments_μB": {"Mn": 4.01, "Br1": -0.08, "Br2": -0.04}, "list_of_orders": [{"order": "parallel spins", "energy_meV_per_magnetic_atom": 0}, {"order": "spins opposed in none of the Mn–Mn pairs at 4.94 Å, none at 6.66 Å and all at 7.47 Å", "energy_meV_per_magnetic_atom": 7.0}, {"order": "spins opposed in 1/4 of the Mn–Mn pairs at 4.94 Å, half at 6.66 Å and none at 7.47 Å", "energy_meV_per_magnetic_atom": 11.0}, {"order": "spins opposed in half of the Mn–Mn pairs at 4.94 Å, all at 6.66 Å and none at 7.47 Å", "energy_meV_per_magnetic_atom": 22}, {"order": "spins opposed in all of the Mn–Mn pairs at 4.94 Å, none at 6.66 Å and none at 7.47 Å", "energy_meV_per_magnetic_atom": 44}]}, "ground_state": {"method": "r²SCAN+U+rVV10", "program": "dft", "energy_above_hull_meV_per_atom": 75}, "notes_on_the_results": {"notes": ["By their coarse meshes of k-points, the list's energies can be several meV off.", "The crystal's relaxation moved far from the starting structure.", "This is the lowest state found from 14 collinear starts. The list's distances and energies, per Mn, are from rougher runs with fewer k-points, on the structure relaxed from parallel spins. With the full k-points, and relaxed only where that promised a gain, the best other state lies 7.0 meV per Mn higher. The gap depends on the magnetic order: on the k-points of the final runs in r²SCAN+U+rVV10, an order with opposed spins at +7.0 meV per Mn has a gap of about 0.4 eV, where the given order has none. The list leaves out further states, from +23 up.", "The electrons with a U may settle in several states, and this is the lowest that a search found in this cell."]}}